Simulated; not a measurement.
{"material": "amorphous B₀.₈Ga₀.₂O₁.₅ on GaN", "family": "amorphous insulators on GaN and silicon carbide", "design": {"channel": "GaN", "host": "B", "guest": "Ga", "share": 0.2, "nitrogen": 0}, "what": "one cell of amorphous B₀.₈Ga₀.₂O₁.₅", "formula": "Ga10B40O75", "method": "Quenched from the melt with the learned potential PET-MAD, which also gave the vibrations, and relaxed with its cell in r²SCAN (our DFT code). The gap with vibrations is from one snapshot, so its difference from the gap at rest is noisy. A gap is at Γ. It passes over one filled level for every 20 anions, and up to as many empty ones that are spread over fewer than ten atoms. The optical permittivity is from r²SCAN in VASP.", "check_against_measurements": {"summary": "Barriers for holes were compared with 18 photoemission values from three groups, mostly of simple oxides on GaN. A change of insulator within one group's values was 0.63 eV off, against 1.03 eV for predicting no change, but among the metal oxides alone it was hardly better than predicting no change. Barriers for electrons failed the same check (1.6 eV off, no better than no change), and oxynitrides, the interface's own dipole and the other properties are unchecked.", "properties": {"barrier for holes": {"bar": "missed, with an error in a change of 0.63 eV, where 0.5 was allowed and predicting no change gives 1.03", "least_change_taken_as_resolved": "0.65 eV"}}, "failed": {"barrier for electrons": "an error in a change of 1.63 eV, against a bar of 0.50 and 1.60 for predicting no change"}}, "known_limit": "Against 12 measured cases on GaN and SiC, ten of this method's conduction edges were within about 0.8 eV, as often high as low. MgO's was about 3 eV too low, and that of an oxide of Al and Ti 1.5 eV too high. So a change in the barrier for electrons between insulators was no better than predicting none.", "caveats": ["By our own rule, a cell is partly crystallised if its cations' strongest Bragg peak is over half a perfect crystal's. Glassy ones have 0.15 to 0.4 of it, and some lie between.", "The hybrid's gaps of these glasses can miss those of real films by about 2 eV either way. Silica's is 9.9 eV against a measured 8.9 (Afanas'ev and Stesmans, 2000), and MgO's barriers on GaN are 2.3 eV for holes and 0.1 for electrons, against a measured 1.2 and 2.8 (Supardan and colleagues, 2019)."], "quench_ps": 14.1, "partly_crystallised": false, "density_g_cm3": 2.062, "optical_permittivity_zz": 2.107, "gap_ev": {"r2scan": 4.467, "hse06": 5.686, "dielectric_dependent_pbe0": 8.834, "dielectric_dependent_pbe0_with_vibrations": 7.85}, "cations": {"B": {"anions_around": 3.0, "median_bond_angstrom": 1.369}, "Ga": {"anions_around": 4.4, "median_bond_angstrom": 1.881}}, "largest_force_left_ev_angstrom": 0.207, "structure_from_learned_potential": {"lattice_angstrom": [[12.305, 0.0, 0.0], [0.0, 12.305, 0.0], [0.0, 0.0, 12.305]], "sites_fractional": [["O", 0.2417, 0.1098, 0.3386], ["O", 0.9224, 0.3843, 0.7622], ["O", 0.0808, 0.628, 0.3714], ["O", 0.6009, 0.0036, 0.4253], ["B", 0.9458, 0.3225, 0.672], ["Ga", 0.7162, 0.0814, 0.3697], ["B", 0.3313, 0.3892, 0.3618], ["B", 0.4857, 0.1626, 0.8607], ["O", 0.2081, 0.7256, 0.9562], ["O", 0.0341, 0.3463, 0.6083], ["B", 0.1858, 0.4856, 0.7751], ["Ga", 0.7379, 0.3023, 0.6622], ["Ga", 0.9181, 0.9033, 0.3022], ["O", 0.5373, 0.7915, 0.9437], ["O", 0.5632, 0.7089, 0.5234], ["O", 0.7246, 0.7744, 0.4345], ["O", 0.9787, 0.6209, 0.5379], ["B", 0.5427, 0.5219, 0.8368], ["B", 0.6538, 0.6906, 0.4548], ["B", 0.074, 0.4273, 0.121], ["O", 0.4164, 0.9616, 0.4463], ["B", 0.7851, 0.862, 0.4703], ["B", 0.4738, 0.7608, 0.029], ["B", 0.5178, 0.9399, 0.3965], ["O", 0.232, 0.3886, 0.7915], ["B", 0.1982, 0.8289, 0.2106], ["B", 0.5924, 0.707, 0.8893], ["B", 0.2733, 0.2012, 0.3918], ["O", 0.5196, 0.8532, 0.3259], ["O", 0.6763, 0.9628, 0.7528], ["O", 0.4688, 0.1598, 0.5976], ["O", 0.8709, 0.2483, 0.6369], ["O", 0.2088, 0.5727, 0.8425], ["B", 0.9852, 0.7273, 0.9565], ["O", 0.0094, 0.1563, 0.1275], ["Ga", 0.4443, 0.0181, 0.5866], ["O", 0.4013, 0.7677, 0.6017], ["O", 0.7812, 0.1091, 0.2417], ["B", 0.212, 0.4763, 0.0952], ["Ga", 0.552, 0.9428, 0.1782], ["O", 0.6406, 0.1005, 0.1053], ["O", 0.3128, 0.5128, 0.0688], ["O", 0.1961, 0.6932, 0.5433], ["B", 0.8042, 0.7808, 0.6473], ["B", 0.06, 0.582, 0.4699], ["B", 0.5117, 0.7838, 0.5814], ["B", 0.329, 0.8422, 0.6627], ["O", 0.04, 0.6491, 0.8984], ["B", 0.8956, 0.3561, 0.8682], ["O", 0.9577, 0.289, 0.9261], ["O", 0.3825, 0.6601, 0.3815], ["O", 0.1191, 0.5349, 0.125], ["O", 0.405, 0.3851, 0.4474], ["O", 0.6956, 0.2161, 0.4262], ["O", 0.8729, 0.7017, 0.6725], ["O", 0.7886, 0.2163, 0.0799], ["O", 0.42, 0.6638, 0.0191], ["O", 0.0138, 0.0177, 0.2773], ["B", 0.6156, 0.1124, 0.9967], ["O", 0.7274, 0.7971, 0.057], ["B", 0.4034, 0.5637, 0.306], ["B", 0.0871, 0.4431, 0.6007], ["B", 0.9735, 0.6879, 0.6237], ["O", 0.3803, 0.3285, 0.6228], ["O", 0.1173, 0.7692, 0.2499], ["O", 0.1715, 0.3718, 0.0897], ["O", 0.4678, 0.8219, 0.1235], ["B", 0.7025, 0.4005, 0.8647], ["O", 0.6301, 0.4795, 0.8928], ["O", 0.535, 0.6348, 0.8295], ["O", 0.3071, 0.1922, 0.4992], ["O", 0.4648, 0.464, 0.7901], ["O", 0.9747, 0.3918, 0.1384], ["O", 0.982, 0.7969, 0.3823], ["B", 0.6036, 0.5037, 0.3676], ["O", 0.8771, 0.7295, 0.9501], ["O", 0.2103, 0.8481, 0.1027], ["O", 0.3537, 0.946, 0.6749], ["B", 0.7408, 0.1441, 0.1455], ["B", 0.7643, 0.8542, 0.146], ["O", 0.1198, 0.5052, 0.6869], ["O", 0.689, 0.9095, 0.2046], ["B", 0.3864, 0.2255, 0.5689], ["O", 0.6714, 0.0484, 0.9229], ["O", 0.7015, 0.7002, 0.8965], ["O", 0.6411, 0.3989, 0.3699], ["O", 0.0422, 0.8032, 0.0165], ["Ga", 0.3307, 0.6429, 0.5183], ["B", 0.6468, 0.8794, 0.6902], ["B", 0.771, 0.7446, 0.9707], ["O", 0.4508, 0.0379, 0.2206], ["B", 0.3823, 0.4176, 0.5508], ["B", 0.0581, 0.7316, 0.3387], ["B", 0.6688, 0.3209, 0.4482], ["B", 0.0076, 0.0888, 0.2029], ["O", 0.665, 0.5907, 0.4115], ["O", 0.2716, 0.2989, 0.3384], ["O", 0.5541, 0.8831, 0.6221], ["Ga", 0.9247, 0.2712, 0.0683], ["B", 0.1516, 0.7921, 0.0241], ["O", 0.5126, 0.5281, 0.3102], ["O", 0.7017, 0.784, 0.6913], ["B", 0.1632, 0.7421, 0.636], ["O", 0.8696, 0.8533, 0.1749], ["O", 0.3609, 0.5176, 0.5861], ["O", 0.106, 0.4841, 0.4972], ["O", 0.8032, 0.4044, 0.9112], ["O", 0.6631, 0.3581, 0.5535], ["B", 0.3709, 0.6018, 0.0945], ["Ga", 0.3722, 0.3548, 0.7855], ["O", 0.236, 0.7988, 0.7], ["O", 0.8114, 0.9507, 0.404], ["O", 0.5311, 0.0813, 0.7937], ["B", 0.6253, 0.0324, 0.8237], ["O", 0.4018, 0.2195, 0.8265], ["O", 0.0578, 0.7447, 0.6682], ["B", 0.1515, 0.6485, 0.8964], ["Ga", 0.3379, 0.008, 0.3067], ["Ga", 0.4078, 0.7698, 0.2684], ["O", 0.3875, 0.632, 0.2024], ["O", 0.5291, 0.1726, 0.9644], ["O", 0.2853, 0.8642, 0.2791], ["O", 0.8276, 0.8624, 0.5725], ["O", 0.3215, 0.4823, 0.3057], ["O", 0.6752, 0.32, 0.7911]]}, "structure_after_r2scan": {"lattice_angstrom": [[12.044, -0.493, -0.162], [-0.493, 11.624, -0.123], [-0.162, -0.123, 13.426]], "sites_fractional": [["O", 0.2466, 0.0648, 0.3711], ["O", 0.8842, 0.3597, 0.7878], ["O", 0.0431, 0.6323, 0.3975], ["O", 0.6035, 0.9993, 0.4492], ["B", 0.8641, 0.3069, 0.697], ["Ga", 0.7232, 0.0904, 0.3833], ["B", 0.3556, 0.3639, 0.3784], ["B", 0.4741, 0.2003, 0.8696], ["O", 0.1887, 0.6447, 0.9721], ["O", 0.9269, 0.3442, 0.6171], ["B", 0.1442, 0.4554, 0.7485], ["Ga", 0.6557, 0.2914, 0.642], ["Ga", 0.9137, 0.9068, 0.2902], ["O", 0.5365, 0.809, 0.9725], ["O", 0.6113, 0.6784, 0.5194], ["O", 0.7605, 0.7832, 0.4384], ["O", 0.9694, 0.681, 0.5551], ["B", 0.5009, 0.5693, 0.8218], ["B", 0.697, 0.6828, 0.4526], ["B", 0.0848, 0.4099, 0.13], ["O", 0.4208, 0.9349, 0.4272], ["B", 0.8093, 0.8882, 0.4652], ["B", 0.4834, 0.7561, 0.0488], ["B", 0.5276, 0.9238, 0.3941], ["O", 0.2069, 0.3687, 0.724], ["B", 0.1936, 0.7713, 0.2165], ["B", 0.5791, 0.7521, 0.8923], ["B", 0.2923, 0.1629, 0.4131], ["O", 0.5489, 0.8517, 0.3196], ["O", 0.6135, 0.9626, 0.7678], ["O", 0.5259, 0.1892, 0.5853], ["O", 0.7771, 0.2241, 0.6826], ["O", 0.1678, 0.5156, 0.8372], ["B", 0.9786, 0.7148, 0.9379], ["O", 0.9695, 0.1422, 0.0923], ["Ga", 0.4797, 0.0394, 0.5343], ["O", 0.4641, 0.7615, 0.5877], ["O", 0.6639, 0.0999, 0.2583], ["B", 0.233, 0.4412, 0.1104], ["Ga", 0.5644, 0.9626, 0.1835], ["O", 0.6127, 0.1067, 0.0959], ["O", 0.3393, 0.4699, 0.0855], ["O", 0.2354, 0.713, 0.5295], ["B", 0.8635, 0.8885, 0.6521], ["B", 0.0091, 0.6015, 0.4903], ["B", 0.5803, 0.7533, 0.59], ["B", 0.4037, 0.8457, 0.6407], ["O", 0.0207, 0.6356, 0.8746], ["B", 0.824, 0.3415, 0.8737], ["O", 0.872, 0.2865, 0.9479], ["O", 0.4141, 0.6495, 0.3724], ["O", 0.1569, 0.5103, 0.1546], ["O", 0.4331, 0.3686, 0.4585], ["O", 0.7368, 0.2215, 0.4514], ["O", 0.9438, 0.8218, 0.6791], ["O", 0.7713, 0.2349, 0.1568], ["O", 0.4418, 0.6423, 0.0388], ["O", 0.9996, 0.0405, 0.2528], ["B", 0.589, 0.1238, 0.9954], ["O", 0.7472, 0.7712, 0.0454], ["B", 0.4361, 0.5434, 0.3098], ["B", 0.9995, 0.4396, 0.608], ["B", 0.0116, 0.7521, 0.6298], ["O", 0.3948, 0.3302, 0.6179], ["O", 0.098, 0.7434, 0.2603], ["O", 0.1666, 0.3393, 0.0926], ["O", 0.4737, 0.8181, 0.1358], ["B", 0.637, 0.4223, 0.8266], ["O", 0.588, 0.5157, 0.8649], ["O", 0.5084, 0.689, 0.8281], ["O", 0.3585, 0.1557, 0.504], ["O", 0.4105, 0.5175, 0.7755], ["O", 0.9761, 0.3916, 0.1376], ["O", 0.9863, 0.8246, 0.3795], ["B", 0.6443, 0.495, 0.3611], ["O", 0.8775, 0.7497, 0.9142], ["O", 0.2111, 0.7583, 0.1179], ["O", 0.4385, 0.9567, 0.6388], ["B", 0.6894, 0.1555, 0.1705], ["B", 0.7714, 0.838, 0.1306], ["O", 0.0637, 0.4894, 0.6845], ["O", 0.6981, 0.9071, 0.1685], ["B", 0.4277, 0.2355, 0.5639], ["O", 0.6357, 0.0536, 0.928], ["O", 0.6909, 0.7627, 0.8758], ["O", 0.6838, 0.3875, 0.3611], ["O", 0.0412, 0.7562, 0.0208], ["Ga", 0.364, 0.6547, 0.499], ["B", 0.6876, 0.9038, 0.7192], ["B", 0.7743, 0.7637, 0.9486], ["O", 0.4406, 0.0267, 0.227], ["B", 0.4001, 0.4185, 0.5468], ["B", 0.0423, 0.7346, 0.3495], ["B", 0.6992, 0.3302, 0.4485], ["B", 0.9858, 0.0911, 0.1715], ["O", 0.7132, 0.5887, 0.3971], ["O", 0.2839, 0.2664, 0.3693], ["O", 0.6507, 0.815, 0.652], ["Ga", 0.8878, 0.2754, 0.0782], ["B", 0.1443, 0.718, 0.0379], ["O", 0.5447, 0.5103, 0.3173], ["O", 0.7984, 0.9316, 0.7242], ["B", 0.2199, 0.7555, 0.623], ["O", 0.872, 0.831, 0.1778], ["O", 0.3704, 0.5217, 0.5638], ["O", 0.0063, 0.4889, 0.5153], ["O", 0.7216, 0.3833, 0.8836], ["O", 0.669, 0.3814, 0.5345], ["B", 0.4, 0.5703, 0.1093], ["Ga", 0.3507, 0.3728, 0.7634], ["O", 0.3082, 0.8043, 0.6815], ["O", 0.8189, 0.9706, 0.3873], ["O", 0.5197, 0.1262, 0.8018], ["B", 0.5929, 0.0492, 0.8318], ["O", 0.3931, 0.2653, 0.8449], ["O", 0.1192, 0.7613, 0.664], ["B", 0.1248, 0.5987, 0.8915], ["Ga", 0.3353, 0.9743, 0.3071], ["Ga", 0.4293, 0.7554, 0.2609], ["O", 0.4222, 0.6025, 0.2086], ["O", 0.5134, 0.1978, 0.9687], ["O", 0.2885, 0.8188, 0.2744], ["O", 0.847, 0.9239, 0.5559], ["O", 0.3498, 0.4516, 0.317], ["O", 0.5958, 0.3727, 0.7397]]}, "run_times": ["r²SCAN and HSE06 on the channel's crystal in our DFT code (4 atoms): 11 s on 16 vCPUs (Intel Xeon).", "melt, quench and vibrations of the glass with PET-MAD, 6 runs (125 atoms): 2,981 to 3,086 s each on 4 vCPUs (AMD EPYC).", "r²SCAN relaxation of the glass in our DFT code, 6 runs (125 atoms): 548 to 1,232 s each on 16 vCPUs (AMD EPYC, Intel Xeon).", "levels of the glass in our DFT code, once with HSE06 and twice with dielectric-dependent PBE0, 6 runs (125 atoms): 271 to 444 s each on 16 vCPUs (AMD EPYC).", "melt and quench of the insulator on the channel with PET-MAD, 10 runs (312 atoms): 789 to 1,747 s each on 16 vCPUs (AMD EPYC, Intel Xeon).", "r²SCAN relaxation of the stack in our DFT code, 10 runs (402 atoms): 391 to 982 s each on 16 vCPUs (AMD EPYC, Intel Xeon)."]}